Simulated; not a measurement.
{"formula": "Nb2CoRh5", "space_group": "Amm2", "property": "magnetocrystalline anisotropy and orbital moments", "method": {"name": "r²SCAN with spin–orbit coupling, in the projected form, by second variation, summed by tetrahedra", "program": "dft", "known_error": "On 20 ferromagnetic metals in our tests, given their measured structures and orders, it had the measured easy direction for 16 and the anisotropy constant within a factor of two for 10, but another order can reverse its sign. r²SCAN has no unique form for spins that can tilt. On 60 random magnets with small cells, in the DFT code but with smearing, older PAW data and coarser k-meshes, the spin–orbit part in its multicollinear form, which we trust less, differed from the projected form's by a median of 21%, and had the other sign for 6. In the projected form, second variation came within 10% of self-consistent runs for 56 of the 58 of those that had both."}, "notes": ["The anisotropy is for 0 K, and includes the dipolar energy. We haven't tested the orbital moments against measurements.", "An element's sites are numbered as they come in the structure.", "The remaining notes are on the crystal's structure and ground state.", "r²SCAN puts the magnetic metals Cr, Fe and Co too low in energy beside many of their compounds, so one that has been made can seem unstable, most of all where that element is among its competing phases.", "r²SCAN can give a metal moments that are too large, or that the real one lacks, and can choose the wrong order."], "caution": "Some of these results are doubtful; see the notes after them.", "structure": {"cell": {"a": 4.383, "b": 5.485, "c": 9.442}, "sites": [["Nb", "2a", 0, 0, 0], ["Nb", "2b", 0.5, 0, 0.3327], ["Co", "2a", 0, 0, 0.5007], ["Rh", "2b", 0.5, 0, 0.8279], ["Rh", "4d", 0, 0.245, 0.7492], ["Rh", "4e", 0.5, 0.2431, 0.5793]], "relaxed_in": "r²SCAN", "starting_structure": "a calculated one from the Open Quantum Materials Database"}, "values": {"anisotropy_constant_MJ_per_m3": 0.019, "anisotropy_energy_meV_per_magnetic_atom": 0.014, "easy_axis": "b", "hard_axis": "a", "direction_is_clear_of_the_k_point_error": false, "orbital_moments_μB": {"spins along b": {"Nb2": -0.006, "Co": 0.064, "Rh1": 0.004, "Rh2": 0.01, "Rh3": 0.003}, "spins along c": {"Nb2": -0.002, "Co": 0.066, "Rh1": 0.002, "Rh2": 0.003, "Rh3": -0.002}}}, "ground_state": {"method": "r²SCAN", "program": "dft", "energy_above_hull_meV_per_atom": 11, "magnetic_order": "antiferromagnetic"}, "notes_on_the_results": {"notes": ["In the calculated order, spins are parallel out to 4.38 Å, and opposed in all of the Co–Co pairs at 5.46 Å and in none at 5.48 Å. The real crystal's pattern can be another.", "Spin–orbit coupling is added to the collinear state by second variation. In r²SCAN the spin moments within atomic spheres are Nb1 ±0.04, Nb2 ±0.04, Co ±1.77, Rh1 ±0.07, Rh2 ±0.09, Rh3 ±0.08 μB.", "The easiest direction comes out as b. Spins along c cost 0.0137 meV per magnetic atom more, and along a, the hardest, 0.1140. The barrier between the first two is K = 0.0193 MJ/m³, to within about 0.0195 from the k-points and how they are summed. K is too near its error, so which direction is easier isn't settled.", "In meV per magnetic atom, the energy along c less that along b is made of +0.0024 from spin–orbit coupling in second variation with smearing, +0.0035 from removing the smearing and +0.0078 from the dipolar fields between the atoms (without a sample's shape). Half the change in each element's spin–orbit energy is Nb +0.0026, Co −0.0962, Rh +0.1029. That splits what two elements cause together equally between them, and would add up to the first part if second order were exact. The shares leave out what removing the smearing adds, so they are at best a rough guide to which element causes the anisotropy.", "Orbital moments are means over a site's atoms, projected on orthogonalised (Löwdin) atomic orbitals, in second variation, and positive where parallel to the atom's spin.", "The elements' parts nearly cancel, so second variation may be far off a self-consistent result.", "The dipolar part is summed over the spin density of the run without spin–orbit coupling. It leaves out each atom's field on itself, taking an atom to be all the points that lie nearest to it. With touching spheres as the atoms, it would be +0.0077 meV per magnetic atom, in place of +0.0078.", "In its projected form, r²SCAN sees the spin density only along the direction that is being tested, so a tilt of the spins away from that direction has no exchange field.", "The finest k-mesh has 1,728 points. The directions' energies are summed on it by tetrahedra, which have no smearing but converge more slowly with the k-mesh. The density, the spin and orbital moments and the elements' shares have a Gaussian smearing of 0.1 eV. The PAW data and the cutoff, of 561 eV, are the defaults of the DFT code."]}, "run_times": {"this_property": ["r²SCAN single point (16 atoms, 216 k-points, spin-polarised): 94 s on 8 vCPUs (Intel Xeon).", "NumPy and SciPy, dipolar sum over the spin density: 8 s on 8 vCPUs (Intel Xeon).", "r²SCAN single point with force-theorem magnetic anisotropy, continued from the converged state (16 atoms, 216 k-points, 1,728-point k-mesh for the non-self-consistent bands, spin-polarised): 26 min on 8 vCPUs (Intel Xeon).", "Together these used 3.8 vCPU-hours."]}}